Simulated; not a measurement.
{"series": "Permittivity and gap: perovskite SrZrO₃ with 1 Mg for Zr and 2 M for Zr in 8 formula units, in the lowest arrangement found, stress-free", "what_changes": "M", "about": "These values are gathered from the members' own records, and the series may have further members that aren't given here. A pair of members is compared in the methods that have both. The methods disagree on it if two put it in opposite orders, each by more than any stated margin, and it's otherwise too close to tell if one is within that margin. Signs are counted likewise. A percentage is null where the mean size is within the margin. Agreement between methods doesn't show that they're right.", "quantities": [{"quantity": "1000 over the mean static permittivity", "methods_and_checks": ["DFT in VASP at 0 K, in small ordered cells, from structures that the learned potential PET-MAD proposed. Each functional has its own relaxations. A ferroelectric cell's permittivity is that of one frozen domain. So a dopant or strain that makes it more polar can lower it here, and yet raise it at room temperature, by bringing the Curie point nearer. No such permittivity has a check against measurements. Of the checks against measurements that bear on such cells, r²SCAN+rVV10 passed 2 and missed 1, as the members' records say. It missed the check of changes with doping and alloying. A doped cell is one arrangement in one shape of cell, either of which can decide the sign of a change."], "members": [{"member": "Nb", "note": "As the cell repeats, its added Mg and Nb atoms form endless sheets of sites under 4 Å apart.", "r²SCAN+rVV10": 22.8, "PBEsol": 21.3, "LDA": 24.9}, {"member": "Ta", "note": "As the cell repeats, its added Mg and Ta atoms form endless sheets of sites under 4 Å apart.", "r²SCAN+rVV10": 26.7, "PBEsol": 24.9, "LDA": 27.9}], "agreement": {"margin": 0.4, "all methods": {"on_each_member's_sign": {"agree": 2, "disagree": 0}, "on_each_pair's_order": {"agree": 1, "disagree": 0}}, "PBEsol against r²SCAN+rVV10": {"on_each_member's_sign": {"agree": 2, "disagree": 0}, "on_each_pair's_order": {"agree": 1, "disagree": 0}, "mean_difference": -1.65, "mean_absolute_difference_as_percent_of_the_mean_size": 6.7, "mean_absolute_difference_in_changes_between_members_as_percent_of_their_mean_size": 7.7}, "LDA against r²SCAN+rVV10": {"on_each_member's_sign": {"agree": 2, "disagree": 0}, "on_each_pair's_order": {"agree": 1, "disagree": 0}, "mean_difference": 1.65, "mean_absolute_difference_as_percent_of_the_mean_size": 6.7, "mean_absolute_difference_in_changes_between_members_as_percent_of_their_mean_size": 23.1}}}, {"quantity": "the permittivity between fields of ±1 MV/cm along the most polarisable axis", "methods_and_checks": ["DFT in VASP at 0 K, in small ordered cells, from structures that the learned potential PET-MAD proposed. Each functional has its own relaxations. For such cells it has no check against measurements. A doped cell is one arrangement in one shape of cell, either of which can decide the sign of a change."], "members": [{"member": "Nb", "note": "As the cell repeats, its added Mg and Nb atoms form endless sheets of sites under 4 Å apart.", "r²SCAN+rVV10": 45.4, "PBEsol": 50.0, "LDA": 41.0}, {"member": "Ta", "note": "As the cell repeats, its added Mg and Ta atoms form endless sheets of sites under 4 Å apart.", "r²SCAN+rVV10": 39.0, "PBEsol": 42.3, "LDA": 37.4}], "agreement": {"margin": 1.2, "all methods": {"on_each_member's_sign": {"agree": 2, "disagree": 0}, "on_each_pair's_order": {"agree": 1, "disagree": 0}}, "PBEsol against r²SCAN+rVV10": {"on_each_member's_sign": {"agree": 2, "disagree": 0}, "on_each_pair's_order": {"agree": 1, "disagree": 0}, "mean_difference": 3.95, "mean_absolute_difference_as_percent_of_the_mean_size": 9.4, "mean_absolute_difference_in_changes_between_members_as_percent_of_their_mean_size": 20.3}, "LDA against r²SCAN+rVV10": {"on_each_member's_sign": {"agree": 2, "disagree": 0}, "on_each_pair's_order": {"agree": 1, "disagree": 0}, "mean_difference": -3.0, "mean_absolute_difference_as_percent_of_the_mean_size": 7.1, "mean_absolute_difference_in_changes_between_members_as_percent_of_their_mean_size": 43.7}}}, {"quantity": "the gap, in eV", "methods_and_checks": ["DFT in VASP at 0 K, in small ordered cells, from structures that the learned potential PET-MAD proposed. Each functional has its own relaxations, but for the hybrids and any G₀W₀, which are on the r²SCAN+rVV10 structures. Of the checks against measurements that bear on such cells, HSE06 passed 1 and missed none, as the members' records say. A doped cell is one arrangement in one shape of cell, either of which can decide the sign of a change."], "members": [{"member": "Nb", "note": "As the cell repeats, its added Mg and Nb atoms form endless sheets of sites under 4 Å apart.", "r²SCAN+rVV10": 3.4, "PBEsol": 2.98, "LDA": 2.98, "HSE06": 4.45, "dielectric-dependent hybrid": 4.86}, {"member": "Ta", "note": "As the cell repeats, its added Mg and Ta atoms form endless sheets of sites under 4 Å apart.", "r²SCAN+rVV10": 3.81, "PBEsol": 3.3, "LDA": 3.28, "HSE06": 4.86, "dielectric-dependent hybrid": 5.32}], "agreement": {"margin": 0.02, "all methods": {"on_each_member's_sign": {"agree": 2, "disagree": 0}, "on_each_pair's_order": {"agree": 1, "disagree": 0}}, "PBEsol against r²SCAN+rVV10": {"on_each_member's_sign": {"agree": 2, "disagree": 0}, "on_each_pair's_order": {"agree": 1, "disagree": 0}, "mean_difference": -0.465, "mean_absolute_difference_as_percent_of_the_mean_size": 12.9, "mean_absolute_difference_in_changes_between_members_as_percent_of_their_mean_size": 22.0}, "LDA against r²SCAN+rVV10": {"on_each_member's_sign": {"agree": 2, "disagree": 0}, "on_each_pair's_order": {"agree": 1, "disagree": 0}, "mean_difference": -0.475, "mean_absolute_difference_as_percent_of_the_mean_size": 13.2, "mean_absolute_difference_in_changes_between_members_as_percent_of_their_mean_size": 26.8}, "HSE06 against r²SCAN+rVV10": {"on_each_member's_sign": {"agree": 2, "disagree": 0}, "on_each_pair's_order": {"agree": 1, "disagree": 0}, "mean_difference": 1.05, "mean_absolute_difference_as_percent_of_the_mean_size": 29.1, "mean_absolute_difference_in_changes_between_members_as_percent_of_their_mean_size": 0.0}, "dielectric-dependent hybrid against r²SCAN+rVV10": {"on_each_member's_sign": {"agree": 2, "disagree": 0}, "on_each_pair's_order": {"agree": 1, "disagree": 0}, "mean_difference": 1.49, "mean_absolute_difference_as_percent_of_the_mean_size": 41.2, "mean_absolute_difference_in_changes_between_members_as_percent_of_their_mean_size": 12.2}}}]}